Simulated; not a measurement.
{"material": "amorphous SiO₂/largely crystalline HfO₂ with an oxide layer of 75% Al and 25% Zr", "family": "dipole layers between amorphous silica and largely crystalline hafnia", "design": {"dopant": "Al", "codopant": "Zr", "share": 25}, "added_cations_1e14_per_cm2": {"Al": 5.44, "Zr": 1.81}, "method": "Learned potentials made this structure. NEP89 quenched the two films, and PET-MAD relaxed them, and then, with every mass set to 25 u, melted the middle of the stack at 5000 K, held it at 3200 K for 4.5 ps, cooled it to 1400 K in 9 ps and then to 100 K, and relaxed it. r²SCAN at 500 eV (PAW, Γ point, dipole correction) then relaxed it for up to 12 steps, towards 0.12 eV/Å. Atoms tagged 0 stayed where the potentials put them, and those tagged 2 moved as one body. The undoped stacks' and crystalline oxides' values were calculated beforehand in the DFT code, with the same PAW files. A threshold shift is the vacuum step of a blank, which is the same stack with a layer of HfO₂, less this stack's.", "check_against_measurements": "This method missed its check: for six elements, differences between mean shifts were 0.32 V off, where 0.25 was allowed and predicting no change gives 0.44. That supports a large change's direction, and not its size. The other quantities are unchecked. Measured with Al alone, in other stacks: +40 mV for each 10¹⁴/cm² (Suarez-Segovia et al., IEEE Electron Device Letters), and +0.12 V for 0.56 nm of its oxide (Zheng et al., IEEE Transactions on Electron Devices, 2022). No measured shift was compared for Zr.", "limits": "There is no silicon channel, gate metal or fixed charge, and the layer was put at the interface by hand. The potentials have no explicit long-range electrostatics. PET-MAD's energies favour large dipoles more than r²SCAN's do, so it probably exaggerates differences between layers. The slab's free faces can set its gap. The melt's height is fixed by an assumed volume for each oxide, which the added thickness mostly repeats.", "note": "This is one small glass. Its step scatters from glass to glass by 0.6 to 1.2 V, depending on the layer, so only the mean of many is a prediction. A state's shares are as the DFT code divides it among the atoms, and another division would give other shares.", "zero_of_the_shifts": "The blank only adds HfO₂ to HfO₂, which should shift nothing, yet its vacuum step lies 0.26 ± 0.05 V from that of the stack with no layer, for an unknown cause. So the zero of these shifts is unsure by about that much, and those from the blank were mostly more negative than the measured ones.", "threshold_shift_of_all_cells_V": {"mean": 0.137, "standard_error": 0.077, "cells": 126, "mean_from_the_stack_with_no_layer": 0.397}, "r2SCAN": {"vacuum_step_hafnia_less_silica_eV": 1.329, "slab_gap_eV": 2.985, "highest_filled_state_shares": {"Si": 0.0, "O": 0.95, "Hf": 0.05, "Zr": 0.0, "Al": 0.0}, "lowest_empty_state_shares": {"Si": 0.29, "O": 0.71, "Hf": 0.0, "Zr": 0.0, "Al": 0.0}, "threshold_shift_V": -3.35, "largest_force_left_eV_per_angstrom": 0.116, "dopants": {"Al": {"effective_coordination_number": 4.02, "oxygen_bond_angstrom": 1.777, "share_of_its_oxygens_on_Si": 0.3, "share_of_its_oxygens_on_Hf": 0.65}, "Zr": {"effective_coordination_number": 4.43, "oxygen_bond_angstrom": 2.042, "share_of_its_oxygens_on_Si": 0.11, "share_of_its_oxygens_on_Hf": 0.78}}, "Si_O_Si_bridges": 44, "oxygens_on_one_Si": 7, "O_O_bonds": 0}, "structure_from_the_learned_potentials": {"cell_angstrom": [10.5, 10.5, 28.0], "elements": "Si O O Si O O Si O O O O O O O O O O O Si Si O Si O O O O Si Si O O Si O O Si Si O Si O Si Si O O O O Si Si O O O O O O O Si Si O O O Si Si Si O O Si O O O Si O O O Si O Hf Hf O Hf O O O Hf O O Hf O O O O O O Hf Hf Hf O O O O Hf O Hf Hf O O Hf Hf O O Hf O Hf Hf O Hf O Hf O Hf O O O O O Hf O O Hf O O O Hf O O O O O O O O O O O Hf O Hf O O Zr O O O O Al O O O O Al Al Zr Al O Al Al O O", "tags": "110110010111001001101111011001000100010100000111100100100011011010001010111222122112212221121211222211121221122221121111221122121121211221221112111111111111111111111", "positions_angstrom": [[4.623, 8.053, 9.963], [3.406, 6.837, 9.524], [6.627, 9.704, 5.146], [9.257, 1.114, 12.962], [8.871, 2.603, 12.483], [6.718, 4.893, 7.34], [4.509, 2.993, 8.053], [5.87, 2.973, 8.93], [7.6, 8.615, 7.437], [0.118, 0.699, 12.148], [4.146, 6.631, 13.886], [5.798, 7.435, 9.059], [5.556, 5.339, 5.002], [1.045, 4.351, 5.663], [4.129, 9.53, 9.511], [8.348, 3.036, 8.003], [1.243, 9.675, 5.277], [7.639, 4.564, 10.053], [1.921, 6.585, 10.486], [0.204, 8.68, 6.053], [4.696, 7.838, 11.529], [8.388, 9.241, 11.306], [2.625, 0.934, 11.74], [1.062, 7.752, 9.83], [4.457, 6.346, 7.122], [8.218, 0.012, 12.268], [3.595, 7.592, 12.76], [7.862, 9.688, 6.222], [9.864, 2.401, 5.966], [1.693, 5.047, 10.088], [4.021, 10.445, 8.162], [7.293, 3.114, 5.554], [2.915, 6.08, 5.029], [0.767, 3.831, 9.446], [3.371, 5.82, 8.185], [4.822, 3.277, 6.473], [7.117, 3.914, 8.583], [9.58, 9.264, 10.189], [1.555, 5.878, 5.919], [8.952, 5.638, 9.912], [3.652, 4.265, 8.602], [3.831, 10.454, 5.042], [1.917, 5.953, 7.5], [3.85, 1.557, 8.252], [6.113, 4.17, 6.001], [1.212, 1.089, 11.024], [7.804, 5.257, 12.926], [9.626, 5.904, 11.324], [7.171, 9.119, 10.191], [1.891, 1.73, 5.895], [5.171, 9.845, 7.181], [0.846, 2.61, 10.482], [8.015, 0.734, 6.711], [0.844, 2.901, 6.399], [8.918, 6.46, 12.742], [9.223, 9.119, 5.544], [2.683, 10.059, 7.327], [0.941, 3.118, 8.013], [0.42, 9.166, 9.295], [7.284, 8.091, 8.924], [2.395, 0.167, 5.84], [2.35, 6.806, 11.984], [8.416, 7.925, 12.255], [8.362, 2.306, 6.532], [1.187, 0.036, 9.719], [4.749, 7.971, 5.123], [0.517, 7.113, 5.661], [4.431, 6.442, 5.508], [8.381, 6.913, 9.147], [0.293, 8.938, 7.66], [9.966, 4.744, 9.084], [5.069, 9.499, 5.582], [7.054, 2.878, 17.051], [3.577, 4.334, 17.654], [8.734, 4.013, 17.566], [3.624, 9.23, 21.178], [4.742, 7.482, 21.467], [6.107, 0.479, 22.939], [2.641, 6.229, 18.141], [3.623, 5.736, 21.179], [4.739, 0.481, 21.464], [9.375, 2.078, 17.356], [7.745, 9.532, 16.84], [7.405, 9.225, 22.568], [3.624, 2.233, 21.177], [0.122, 7.523, 19.181], [8.875, 5.728, 21.179], [6.151, 2.225, 20.981], [8.549, 0.475, 22.99], [5.817, 4.41, 14.822], [0.918, 9.416, 18.66], [2.156, 9.229, 22.572], [2.585, 2.513, 15.046], [3.3, 3.983, 22.991], [8.82, 4.228, 15.33], [4.928, 3.981, 19.182], [8.549, 3.974, 22.989], [4.739, 3.984, 21.465], [8.554, 7.477, 22.996], [7.402, 2.224, 22.565], [7.766, 1.067, 16.319], [4.861, 0.417, 19.364], [0.288, 9.91, 16.872], [2.154, 2.231, 22.567], [3.867, 0.267, 17.624], [0.858, 3.982, 22.941], [8.876, 9.225, 21.178], [0.675, 2.125, 18.589], [3.118, 8.994, 13.268], [9.993, 7.477, 21.47], [9.989, 3.976, 21.466], [0.905, 9.22, 20.988], [7.404, 5.726, 22.568], [7.466, 4.091, 19.17], [6.564, 9.62, 18.818], [3.306, 7.484, 22.998], [6.33, 2.273, 18.843], [7.337, 6.984, 14.799], [3.779, 2.35, 16.836], [2.029, 3.789, 18.708], [6.152, 9.223, 20.984], [6.112, 7.477, 22.941], [5.515, 2.549, 13.784], [4.979, 6.076, 17.271], [6.108, 3.98, 22.939], [2.154, 5.732, 22.571], [1.15, 2.111, 16.529], [0.901, 2.225, 20.983], [2.212, 0.761, 18.635], [0.886, 5.659, 18.849], [6.152, 5.727, 20.983], [10.292, 0.454, 19.394], [0.902, 5.725, 20.985], [10.094, 3.954, 19.264], [6.156, 3.008, 12.027], [3.3, 0.483, 22.989], [8.874, 2.224, 21.175], [7.573, 0.736, 19.192], [0.862, 7.476, 22.946], [0.858, 0.481, 22.94], [7.286, 7.636, 18.625], [6.323, 5.813, 18.869], [4.862, 7.352, 19.456], [9.99, 0.476, 21.466], [10.492, 5.24, 17.066], [7.492, 5.662, 17.0], [6.902, 7.752, 16.532], [10.077, 6.377, 13.842], [3.729, 3.61, 13.676], [1.748, 0.625, 14.567], [6.94, 1.509, 14.635], [0.4, 0.679, 15.692], [5.16, 8.78, 17.221], [4.108, 1.153, 14.145], [9.466, 0.856, 14.599], [1.0, 3.43, 14.156], [7.682, 3.741, 12.002], [2.9, 0.183, 13.306], [0.189, 4.888, 15.052], [7.36, 5.236, 15.092], [2.85, 4.703, 15.76], [4.149, 5.058, 14.558], [3.936, 7.513, 17.965], [5.905, 0.734, 17.297], [2.817, 8.939, 17.941]]}, "structure_after_r2SCAN": {"cell_angstrom": [10.5, 10.5, 28.0], "elements": "Si O O Si O O Si O O O O O O O O O O O Si Si O Si O O O O Si Si O O Si O O Si Si O Si O Si Si O O O O Si Si O O O O O O O Si Si O O O Si Si Si O O Si O O O Si O O O Si O Hf Hf O Hf O O O Hf O O Hf O O O O O O Hf Hf Hf O O O O Hf O Hf Hf O O Hf Hf O O Hf O Hf Hf O Hf O Hf O Hf O O O O O Hf O O Hf O O O Hf O O O O O O O O O O O Hf O Hf O O Zr O O O O Al O O O O Al Al Zr Al O Al Al O O", "tags": "110110010111001001101111011001000100010100000111100100100011011010001010111222122112212221121211222211121221122221121111221122121121211221221112111111111111111111111", "positions_angstrom": [[4.573, 8.072, 9.972], [3.351, 6.872, 9.503], [6.627, 9.704, 5.146], [8.985, 1.353, 12.695], [8.637, 2.801, 12.102], [6.718, 4.893, 7.34], [4.509, 2.993, 8.053], [5.88, 2.96, 8.906], [7.6, 8.615, 7.437], [-0.13, 0.808, 11.982], [3.927, 7.055, 14.001], [5.732, 7.425, 9.061], [5.556, 5.339, 5.002], [1.045, 4.351, 5.663], [4.089, 9.544, 9.502], [8.348, 3.036, 8.003], [1.243, 9.675, 5.277], [7.622, 4.645, 9.984], [1.845, 6.664, 10.472], [0.204, 8.68, 6.053], [4.603, 7.921, 11.539], [8.264, 9.423, 11.158], [2.408, 1.169, 11.676], [1.014, 7.876, 9.857], [4.457, 6.346, 7.122], [7.965, 0.227, 12.021], [3.425, 7.833, 12.726], [7.862, 9.688, 6.222], [9.864, 2.401, 5.966], [1.63, 5.135, 10.028], [4.021, 10.445, 8.162], [7.293, 3.114, 5.554], [2.915, 6.08, 5.029], [0.686, 3.934, 9.388], [3.371, 5.82, 8.185], [4.822, 3.277, 6.473], [7.117, 3.914, 8.583], [9.431, 9.408, 10.006], [1.555, 5.878, 5.919], [8.935, 5.72, 9.849], [3.652, 4.265, 8.602], [3.831, 10.454, 5.042], [1.917, 5.953, 7.5], [3.85, 1.557, 8.252], [6.113, 4.17, 6.001], [1.014, 1.232, 10.937], [7.603, 5.54, 12.664], [9.62, 6.035, 11.237], [7.025, 9.214, 10.087], [1.891, 1.73, 5.895], [5.171, 9.845, 7.181], [0.628, 2.739, 10.425], [8.015, 0.734, 6.711], [0.844, 2.901, 6.399], [8.816, 6.651, 12.6], [9.223, 9.119, 5.544], [2.683, 10.059, 7.327], [0.941, 3.118, 8.013], [0.351, 9.259, 9.274], [7.201, 8.117, 8.904], [2.395, 0.167, 5.84], [2.277, 6.897, 11.964], [8.407, 8.128, 12.09], [8.362, 2.306, 6.532], [1.086, 0.155, 9.646], [4.749, 7.971, 5.123], [0.517, 7.113, 5.661], [4.431, 6.442, 5.508], [8.317, 6.976, 9.116], [0.293, 8.938, 7.66], [9.93, 4.876, 8.942], [5.069, 9.499, 5.582], [6.491, 3.194, 16.708], [2.899, 4.717, 17.396], [8.127, 4.378, 17.262], [2.952, 9.652, 20.788], [4.07, 7.903, 21.077], [5.435, 0.9, 22.55], [1.997, 6.635, 17.747], [2.951, 6.157, 20.789], [4.067, 0.902, 21.074], [8.846, 2.46, 17.055], [7.153, 9.855, 16.507], [6.733, 9.646, 22.178], [2.952, 2.654, 20.787], [-0.531, 7.956, 18.782], [8.203, 6.149, 20.789], [5.479, 2.646, 20.591], [7.877, 0.896, 22.6], [5.498, 4.766, 14.564], [0.298, 9.827, 18.304], [1.485, 9.65, 22.182], [2.218, 2.902, 14.706], [2.628, 4.404, 22.601], [8.355, 4.465, 15.025], [4.285, 4.402, 18.835], [7.877, 4.394, 22.599], [4.067, 4.405, 21.075], [7.882, 7.898, 22.606], [6.73, 2.645, 22.176], [7.275, 1.379, 16.1], [4.208, 0.812, 18.95], [-0.36, 10.38, 16.555], [1.482, 2.652, 22.177], [3.263, 0.62, 17.186], [0.186, 4.403, 22.551], [8.204, 9.646, 20.788], [0.073, 2.551, 18.308], [2.877, 9.27, 13.029], [9.321, 7.898, 21.08], [9.317, 4.397, 21.076], [0.233, 9.641, 20.598], [6.732, 6.147, 22.178], [6.794, 4.463, 18.81], [5.897, 9.964, 18.44], [2.634, 7.905, 22.608], [5.637, 2.637, 18.453], [6.999, 7.347, 14.456], [3.248, 2.778, 16.58], [1.388, 4.222, 18.48], [5.481, 9.644, 20.594], [5.44, 7.898, 22.551], [5.202, 2.928, 13.593], [4.346, 6.387, 16.846], [5.436, 4.401, 22.549], [1.482, 6.153, 22.181], [0.554, 2.77, 16.087], [0.229, 2.646, 20.593], [1.582, 1.185, 18.154], [0.243, 6.106, 18.493], [5.48, 6.148, 20.593], [9.68, 0.869, 19.028], [0.23, 6.146, 20.595], [9.439, 4.379, 18.926], [5.868, 3.356, 11.832], [2.628, 0.904, 22.6], [8.202, 2.645, 20.785], [6.914, 1.113, 18.754], [0.191, 7.897, 22.556], [0.186, 0.902, 22.55], [6.637, 7.994, 18.239], [5.683, 6.179, 18.5], [4.214, 7.748, 19.036], [9.318, 0.897, 21.076], [9.895, 5.576, 16.763], [6.942, 6.031, 16.646], [6.337, 8.097, 16.139], [9.878, 6.527, 13.764], [3.425, 4.032, 13.481], [1.507, 0.872, 14.566], [6.613, 1.797, 14.322], [-0.023, 1.144, 15.436], [4.542, 9.131, 16.803], [3.792, 1.53, 13.973], [9.133, 1.208, 14.302], [0.659, 3.614, 13.648], [7.438, 3.977, 11.846], [2.635, 0.439, 13.255], [-0.168, 4.878, 14.869], [7.024, 5.617, 14.778], [2.268, 5.027, 15.435], [3.814, 5.418, 14.514], [3.301, 7.894, 17.54], [5.294, 1.068, 16.871], [2.189, 9.328, 17.539]]}, "run_times": ["melt and quench of 2 cells with the learned potential PET-MAD, 64 runs (165 atoms): 2,112 to 6,407 s each on 4 vCPUs (AMD EPYC, Intel Xeon).", "r²SCAN relaxation, 128 runs (165 atoms): 99 to 1,020 s each on 16 vCPUs (AMD EPYC, Intel Xeon).", "HSE06 single point, 3 runs (165 atoms): 383 to 416 s each on 16 vCPUs (AMD EPYC)."]}